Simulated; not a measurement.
{"formula": "ZrIrSn", "space_group": "P-62c", "property": "vacancy", "of": {"defect": "Sn vacancy", "charge": 0}, "method": {"name": "r²SCAN supercell, relaxed in a fixed cell", "program": "dft", "known_error": "In 25 pure metals the vacancy's energy was 0.3 eV from the measured one on average and up to 1.1 eV off; no alloy or metallic compound was checked, and of magnetic compounds only two oxides, whose O vacancies were 0.3 and 0.9 eV too high."}, "notes": ["It is in a supercell of 54 atoms that repeats every 10.4 Å.", "In the compound the chemical potential of Sn is at most its element's, and wherever it is lower, the vacancy costs less by as much.", "The values leave out spin–orbit coupling."], "values": {"formation_energy_with_its_atom_put_in_its_element_eV": 2.75, "the_same_with_no_atom_moved_eV": 3.24, "element_as": "grey Sn (space group Fd-3m)", "change_of_net_moment_muB": 0.0}, "structure": {"cell": {"a": 7.343, "c": 7.405}, "sites": [["Zr", "6h", 0.0185, 0.4045, 0.25], ["Ir", "2b", 0, 0, 0.25], ["Ir", "4f", "1/3", "2/3", 0.5385], ["Sn", "6g", 0.7299, 0, 0]], "relaxed_in": "r²SCAN", "starting_structure": "a calculated one from the Materials Project"}, "ground_state": {"method": "r²SCAN", "program": "dft", "energy_above_hull_meV_per_atom": 0, "magnetic_order": "none"}, "notes_on_the_results": {"notes": ["Relaxing moves the nearest atoms: 4 Ir by between 1.99 Å inwards and 0.05 Å outwards; 6 Zr by 0.05 to 0.21 Å inwards. The distances that shorten by 0.4 Å or more, to under 3.6 Å, are 1 Ir–Zr from 4.44 to 2.86 Å, 1 Ir–Ir from 3.70 to 2.87 Å, 2 Ir–Zr from 4.71 to 3.37 Å, 1 Ir–Ir from 4.52 to 2.99 Å and 1 Ir–Ir from 4.75 to 3.10 Å.", "A learned potential (PET-OMat) gave DFT its first guess. It also pushed the atoms around this vacancy to look for other minima, and the lowest that it reached in that way led DFT to the form that counts. Such a search can miss a still lower one. Also relaxed: the same site from its first guess, 0.19 eV higher (its largest move is Zr's 0.17 Å). That comparison is only on the relaxation's coarser k-points.", "The remaining notes are on the crystal's structure and ground state.", "Spin–orbit coupling takes the ground state's density of states at the Fermi level from 0.42 to 0.33 per eV per atom."]}, "run_times": {"this_property": ["The learned potential PET-OMat, relaxations of a supercell with a vacancy (53 atoms, 1 defect position): 25 s on 16 vCPUs (AMD EPYC).", "r²SCAN relaxation in a fixed cell, 3 runs (3×3×3 k-mesh): from 83 s (53 atoms, 5 steps) to 96 s (54 atoms, 5 steps) on 16 vCPUs (AMD EPYC), summing to 4.4 min.", "r²SCAN single point, 7 runs: from 41 s (53 atoms, 3×3×3 k-mesh) to 5.2 min (53 atoms, 3×3×3 k-mesh, spin-polarised) on 16 vCPUs, summing to 22 min.", "r²SCAN single point (18 atoms, 81 k-points): 51 s on 4 vCPUs (Intel Xeon).", "Together these used 7.2 vCPU-hours.", "Its runs, timed or not, include those on the perfect crystal, but not any shared ones behind its element's energy."]}}